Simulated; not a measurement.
{"formula": "C6H10Cl2CuN14", "space_group": "P2_1/c", "property": "band gap", "method": {"name": "HSE06, without phonons or spin–orbit coupling", "program": "dft", "known_error": "In our tests on 44 magnetic insulators of 3d metals, HSE06 missed the measured gap, mostly an edge of absorption, by 0.7 eV on average, and was usually too wide."}, "notes": ["The least direct gap is taken within one spin.", "HSE06's band edges were sought on its k-mesh, at points where the ground state's bands lie at or near their edges, and where its own levels pointed to a narrower gap. So a place that symmetry doesn't fix is usually taken from those bands, and is only rough.", "Excitations within a partly filled d shell can absorb light far below this gap.", "Coordinates of k are in the reciprocal axes of the conventional cell.", "The remaining notes are on the crystal's structure and ground state.", "r²SCAN+rVV10 can choose the wrong magnetic order, or give one to a crystal that really has none."], "caution": "The crystal's structure or ground state is in some doubt; see the notes after the results.", "structure": {"cell": {"a": 15.369, "b": 6.661, "c": 6.896, "beta": 90.61}, "sites": [["Cu", "2a", 0, 0, 0], ["C", "4e", 0.1232, 0.1565, 0.501], ["C", "4e", 0.2505, 0.5725, 0.9453], ["C", "4e", 0.3378, 0.5642, 0.0502], ["N", "4e", 0.1118, 0.1474, 0.9888], ["N", "4e", 0.1892, 0.0656, 0.9403], ["N", "4e", 0.206, 0.1195, 0.4596], ["N", "4e", 0.2463, 0.2053, 0.9217], ["N", "4e", 0.3748, 0.7319, 0.5328], ["N", "4e", 0.4449, 0.7038, 0.6131], ["N", "4e", 0.4904, 0.1574, 0.8196], ["H", "4e", 0.076, 0.0439, 0.5393], ["H", "4e", 0.2076, 0.6851, 1.0075], ["H", "4e", 0.2587, 0.607, 0.7918], ["H", "4e", 0.33, 0.5242, 0.2026], ["H", "4e", 0.3808, 0.0459, 0.4828], ["Cl", "4e", 0.0585, 0.7185, 0.7244]], "relaxed_in": "r²SCAN+rVV10", "starting_structure": "a measured one from the Crystallography Open Database"}, "values": {"band_gap_eV": 3.05, "gap_type": "between opposite spins", "valence_top_at": "Γ", "conduction_bottom_at": "near k = (0, 0, 0.33)", "least_direct_gap_eV": 3.45, "least_direct_gap_at": "zone-boundary point k = (0.5, 0, 0)", "sizes_of_the_largest_moments_within_atomic_spheres_μB": {"Cu": 0.7}}, "ground_state": {"method": "r²SCAN+rVV10", "program": "dft", "energy_above_hull_meV_per_atom": 397, "band_gap_eV": 1.21, "magnetic_order": "ferromagnetic", "kind_of_order_is_decided_in_this_method": false}, "notes_on_the_results": {"notes": ["The valence top is in the majority spin, and the conduction bottom in the other.", "The remaining notes are on the crystal's structure and ground state.", "Its volume ends 6% smaller than in the measured structure from which it began. The calculation leaves out thermal and zero-point expansion.", "The magnetic order is undecided, since the lowest states are too close to rank with confidence."]}, "run_times": {"this_property": ["HSE06 single point with band energies (66 atoms, 12 k-points, bands at 8 k-points, spin-polarised): 90 s on 32 vCPUs (Intel Xeon)."]}}